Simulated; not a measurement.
{"material": "amorphous SiO₂/largely crystalline HfO₂ with an oxide layer of 75% Lu and 25% W", "family": "dipole layers between amorphous silica and largely crystalline hafnia", "design": {"dopant": "W", "codopant": "Lu", "share": 75}, "added_cations_1e14_per_cm2": {"Lu": 5.44, "W": 1.81}, "method": "Learned potentials made this structure. NEP89 quenched the two films, and PET-MAD relaxed them, and then, with every mass set to 25 u, melted the middle of the stack at 5000 K, held it at 3200 K for 4.5 ps, cooled it to 1400 K in 9 ps and then to 100 K, and relaxed it. r²SCAN at 500 eV (PAW, Γ point, dipole correction) then relaxed it for up to 12 steps, towards 0.12 eV/Å. Atoms tagged 0 stayed where the potentials put them, and those tagged 2 moved as one body. The undoped stacks' and crystalline oxides' values were calculated beforehand in the DFT code, with the same PAW files. A threshold shift is the vacuum step of a blank, which is the same stack with a layer of HfO₂, less this stack's.", "check_against_measurements": "This method missed its check: for six elements, differences between mean shifts were 0.32 V off, where 0.25 was allowed and predicting no change gives 0.44. That supports a large change's direction, and not its size. The other quantities are unchecked. No measured shift was compared for Lu. No measured shift was compared for W.", "limits": "There is no silicon channel, gate metal or fixed charge, and the layer was put at the interface by hand. The potentials have no explicit long-range electrostatics. PET-MAD's energies favour large dipoles more than r²SCAN's do, so it probably exaggerates differences between layers. The slab's free faces can set its gap. The melt's height is fixed by an assumed volume for each oxide, which the added thickness mostly repeats.", "note": "This is one small glass. Its step scatters from glass to glass by 0.6 to 1.2 V, depending on the layer, so only the mean of many is a prediction. A state's shares are as the DFT code divides it among the atoms, and another division would give other shares.", "zero_of_the_shifts": "The blank only adds HfO₂ to HfO₂, which should shift nothing, yet its vacuum step lies 0.26 ± 0.05 V from that of the stack with no layer, for an unknown cause. So the zero of these shifts is unsure by about that much, and those from the blank were mostly more negative than the measured ones. This layer's mean shift is negative from the blank and positive from the stack with no layer, so the calculation doesn't show which way it moves a threshold.", "threshold_shift_of_all_cells_V": {"mean": -0.104, "standard_error": 0.07, "cells": 127, "mean_from_the_stack_with_no_layer": 0.164}, "r2SCAN": {"vacuum_step_hafnia_less_silica_eV": -1.077, "slab_gap_eV": 3.128, "highest_filled_state_shares": {"Si": 0.0, "O": 0.95, "Hf": 0.05, "W": 0.0, "Lu": 0.0}, "lowest_empty_state_shares": {"Si": 0.01, "O": 0.39, "Hf": 0.03, "W": 0.55, "Lu": 0.03}, "threshold_shift_V": 0.225, "largest_force_left_eV_per_angstrom": 0.096, "dopants": {"Lu": {"effective_coordination_number": 5.48, "oxygen_bond_angstrom": 2.215, "share_of_its_oxygens_on_Si": 0.48, "share_of_its_oxygens_on_Hf": 0.32}, "W": {"effective_coordination_number": 4.67, "oxygen_bond_angstrom": 1.85, "share_of_its_oxygens_on_Si": 0.18, "share_of_its_oxygens_on_Hf": 0.45}}, "Si_O_Si_bridges": 43, "oxygens_on_one_Si": 10, "O_O_bonds": 0}, "structure_from_the_learned_potentials": {"cell_angstrom": [10.5, 10.5, 29.0], "elements": "Si O Si O O O O O O Si O O O O Si Si O Si O Si O O O O Si O Si Si O O Si O O Si Si Si O O O Si O Si O O O Si Si Si Si O O O O O O O O O O O Si Si O O Si O O Si O O O O O O O Hf Hf O O Hf O O O Hf O O Hf O Hf O O Hf O Hf O O Hf Hf O O Hf O O Hf O O O O Hf Hf Hf O O O O O Hf O Hf O O O O O O O O Hf Hf O O O Hf Hf Hf O O O O O O Hf Hf O O O W O O O Lu O Lu O O Lu O Lu W O O O Lu O O O Lu", "tags": "00010100001101010001111001111001111101100101001000011001000111011110001111212111112121212121211111221211212122221112212222211211122122121222122211111111111111111111111", "positions_angstrom": [[9.522, 5.212, 6.398], [1.116, 10.161, 7.608], [8.882, 2.516, 6.391], [4.81, 10.193, 11.548], [2.77, 6.05, 5.566], [8.385, 3.03, 12.65], [8.828, 3.955, 5.614], [6.67, 3.954, 8.964], [2.35, 8.626, 5.684], [1.227, 9.735, 6.019], [0.581, 8.275, 12.712], [1.402, 6.012, 11.938], [7.623, 1.512, 6.124], [2.952, 9.095, 14.127], [9.323, 7.994, 6.338], [3.429, 4.432, 9.124], [2.025, 3.406, 5.303], [4.542, 7.228, 8.849], [2.175, 1.933, 7.354], [3.524, 9.767, 10.541], [8.676, 1.245, 10.548], [0.865, 1.844, 9.593], [2.558, 2.011, 11.592], [5.944, 7.46, 8.03], [6.15, 8.318, 6.65], [4.231, 8.416, 9.924], [0.63, 7.306, 11.407], [10.226, 8.078, 9.394], [2.941, 0.209, 9.344], [8.635, 5.38, 7.766], [1.447, 2.0, 5.896], [7.21, 9.514, 10.658], [6.47, 2.372, 10.866], [5.76, 6.537, 13.352], [8.092, 2.654, 11.155], [1.534, 2.857, 10.726], [1.71, 0.561, 5.176], [4.286, 3.108, 9.458], [4.469, 6.392, 14.384], [3.375, 7.465, 6.134], [9.518, 6.581, 5.556], [1.043, 4.832, 12.961], [7.717, 8.217, 6.23], [4.302, 5.764, 9.498], [3.365, 7.484, 7.759], [2.111, 4.739, 6.279], [1.69, 9.405, 13.119], [8.258, 4.146, 8.741], [6.875, 0.624, 7.29], [3.033, 4.495, 7.575], [9.944, 7.774, 7.844], [6.519, 9.739, 13.378], [0.613, 3.523, 12.011], [5.924, 9.937, 6.742], [8.842, 2.826, 7.989], [9.733, 9.549, 9.8], [4.935, 7.755, 5.679], [0.576, 4.932, 6.778], [10.242, 9.147, 5.649], [2.37, 9.67, 11.667], [8.348, 10.36, 9.796], [5.821, 2.679, 9.416], [5.98, 1.523, 8.283], [1.265, 7.906, 9.984], [6.142, 9.236, 11.87], [8.757, 3.916, 10.269], [9.672, 7.085, 10.637], [1.67, 0.915, 8.506], [10.326, 1.927, 6.019], [8.086, 10.448, 8.135], [2.074, 4.198, 9.974], [10.323, 2.327, 14.711], [8.325, 1.025, 20.102], [7.121, 6.817, 14.213], [1.471, 4.606, 23.82], [8.357, 10.311, 18.502], [8.476, 6.051, 22.29], [3.843, 1.993, 14.16], [8.34, 8.74, 19.843], [10.214, 7.81, 19.66], [10.287, 5.352, 13.962], [1.046, 4.959, 16.518], [6.72, 2.216, 21.814], [8.541, 5.067, 18.219], [1.465, 2.163, 23.757], [4.906, 6.29, 20.142], [3.22, 3.458, 23.396], [9.003, 10.048, 14.728], [6.721, 3.465, 23.4], [1.46, 6.268, 20.063], [4.974, 9.857, 23.816], [1.235, 4.955, 18.497], [10.218, 7.458, 21.799], [3.293, 7.617, 19.542], [10.084, 4.021, 18.864], [8.8, 4.965, 16.192], [1.698, 10.259, 18.378], [5.054, 9.969, 17.559], [6.724, 10.185, 22.003], [8.477, 9.863, 23.814], [6.647, 2.188, 19.806], [3.224, 4.929, 22.004], [5.55, 0.822, 15.971], [6.697, 7.509, 19.625], [10.221, 10.184, 21.993], [6.569, 6.074, 18.169], [3.219, 2.208, 21.808], [8.492, 6.228, 20.025], [4.974, 0.8, 22.294], [10.224, 8.712, 23.382], [1.472, 0.797, 22.281], [10.213, 2.212, 21.802], [5.072, 3.509, 19.774], [8.792, 1.183, 16.807], [2.812, 3.784, 18.74], [8.472, 2.17, 23.766], [4.974, 6.048, 22.293], [7.306, 3.436, 18.278], [3.226, 8.711, 23.386], [6.734, 7.464, 21.808], [3.228, 7.457, 21.804], [3.226, 10.181, 21.996], [4.968, 4.609, 23.824], [6.683, 3.226, 14.834], [4.975, 3.804, 16.7], [1.474, 7.415, 23.752], [5.021, 1.011, 20.259], [3.379, 2.111, 19.698], [6.519, 2.439, 16.576], [8.484, 7.42, 23.765], [6.723, 4.936, 22.01], [3.351, 6.298, 17.938], [8.472, 0.804, 22.288], [1.473, 6.043, 22.286], [4.815, 4.921, 18.4], [4.967, 2.166, 23.77], [10.218, 9.539, 18.367], [4.979, 7.416, 23.763], [8.474, 4.614, 23.821], [10.223, 4.93, 22.0], [3.094, 8.881, 17.679], [6.729, 8.713, 23.392], [10.22, 3.46, 23.392], [1.475, 9.857, 23.807], [1.243, 7.313, 15.419], [1.675, 1.019, 19.975], [10.046, 0.773, 15.49], [5.065, 8.73, 19.321], [9.157, 7.528, 15.769], [3.512, 0.86, 18.083], [4.66, 0.042, 14.174], [5.708, 7.654, 12.132], [3.336, 7.626, 15.749], [1.598, 8.748, 19.792], [7.072, 9.032, 17.534], [1.858, 2.139, 13.53], [2.299, 4.31, 13.826], [7.367, 8.67, 15.259], [10.368, 6.219, 15.753], [5.075, 8.897, 15.804], [10.211, 6.582, 17.963], [0.994, 0.379, 16.511], [7.982, 4.58, 13.943], [0.957, 0.189, 13.776], [5.95, 4.973, 12.934], [6.504, 0.942, 18.216], [4.553, 4.006, 14.394]]}, "structure_after_r2SCAN": {"cell_angstrom": [10.5, 10.5, 29.0], "elements": "Si O Si O O O O O O Si O O O O Si Si O Si O Si O O O O Si O Si Si O O Si O O Si Si Si O O O Si O Si O O O Si Si Si Si O O O O O O O O O O O Si Si O O Si O O Si O O O O O O O Hf Hf O O Hf O O O Hf O O Hf O Hf O O Hf O Hf O O Hf Hf O O Hf O O Hf O O O O Hf Hf Hf O O O O O Hf O Hf O O O O O O O O Hf Hf O O O Hf Hf Hf O O O O O O Hf Hf O O O W O O O Lu O Lu O O Lu O Lu W O O O Lu O O O Lu", "tags": "00010100001101010001111001111001111101100101001000011001000111011110001111212111112121212121211111221211212122221112212222211211122122121222122211111111111111111111111", "positions_angstrom": [[9.522, 5.212, 6.398], [1.116, 10.161, 7.608], [8.882, 2.516, 6.391], [4.879, 10.147, 11.49], [2.77, 6.05, 5.566], [8.53, 2.899, 12.591], [8.828, 3.955, 5.614], [6.67, 3.954, 8.964], [2.35, 8.626, 5.684], [1.227, 9.735, 6.019], [0.69, 8.197, 12.634], [1.62, 5.985, 11.816], [7.623, 1.512, 6.124], [3.075, 8.976, 13.982], [9.323, 7.994, 6.338], [3.448, 4.428, 9.112], [2.025, 3.406, 5.303], [4.542, 7.228, 8.849], [2.175, 1.933, 7.354], [3.569, 9.792, 10.48], [8.71, 1.196, 10.5], [0.84, 1.815, 9.579], [2.612, 1.987, 11.491], [5.944, 7.46, 8.03], [6.15, 8.318, 6.65], [4.252, 8.43, 9.891], [0.762, 7.241, 11.322], [10.28, 8.055, 9.379], [2.985, 0.234, 9.293], [8.635, 5.38, 7.766], [1.447, 2.0, 5.896], [7.239, 9.426, 10.507], [6.512, 2.332, 10.85], [5.909, 6.408, 13.118], [8.142, 2.598, 11.111], [1.556, 2.834, 10.666], [1.71, 0.561, 5.176], [4.308, 3.114, 9.468], [4.636, 6.227, 14.158], [3.375, 7.465, 6.134], [9.518, 6.581, 5.556], [1.222, 4.805, 12.832], [7.717, 8.217, 6.23], [4.298, 5.768, 9.504], [3.365, 7.484, 7.759], [2.111, 4.739, 6.279], [1.794, 9.324, 13.034], [8.258, 4.146, 8.741], [6.875, 0.624, 7.29], [3.033, 4.495, 7.575], [9.944, 7.774, 7.844], [6.64, 9.598, 13.202], [0.682, 3.516, 11.939], [5.924, 9.937, 6.742], [8.842, 2.826, 7.989], [9.782, 9.516, 9.8], [4.935, 7.755, 5.679], [0.576, 4.932, 6.778], [10.242, 9.147, 5.649], [2.412, 9.686, 11.586], [8.395, 10.319, 9.752], [5.838, 2.672, 9.419], [5.98, 1.523, 8.283], [1.34, 7.897, 9.907], [6.2, 9.128, 11.715], [8.772, 3.899, 10.258], [9.784, 7.011, 10.6], [1.67, 0.915, 8.506], [10.326, 1.927, 6.019], [8.086, 10.448, 8.135], [2.071, 4.172, 9.909], [10.455, 2.281, 14.56], [8.538, 0.835, 19.802], [7.267, 6.733, 13.961], [1.69, 4.406, 23.499], [8.564, 10.117, 18.234], [8.696, 5.851, 21.969], [3.985, 1.879, 14.006], [8.558, 8.553, 19.58], [10.425, 7.64, 19.382], [10.467, 5.364, 13.774], [1.266, 4.859, 16.206], [6.939, 2.016, 21.493], [8.74, 4.861, 17.945], [1.684, 1.963, 23.437], [5.111, 6.095, 19.827], [3.439, 3.259, 23.076], [9.123, 9.976, 14.52], [6.94, 3.266, 23.08], [1.683, 6.079, 19.74], [5.194, 9.657, 23.496], [1.449, 4.76, 18.174], [10.437, 7.258, 21.478], [3.481, 7.424, 19.258], [10.31, 3.822, 18.535], [9.004, 4.839, 15.941], [1.886, 10.086, 18.112], [5.242, 9.787, 17.334], [6.944, 9.985, 21.683], [8.696, 9.663, 23.494], [6.852, 1.992, 19.504], [3.444, 4.73, 21.684], [5.836, 0.604, 15.695], [6.91, 7.336, 19.288], [10.44, 9.985, 21.672], [6.776, 5.878, 17.862], [3.438, 2.008, 21.488], [8.694, 6.033, 19.718], [5.194, 0.6, 21.974], [10.443, 8.512, 23.062], [1.691, 0.597, 21.961], [10.432, 2.012, 21.482], [5.284, 3.313, 19.467], [8.942, 1.063, 16.598], [3.027, 3.613, 18.445], [8.692, 1.97, 23.445], [5.194, 5.848, 21.972], [7.524, 3.241, 17.996], [3.445, 8.511, 23.066], [6.954, 7.264, 21.487], [3.447, 7.257, 21.483], [3.445, 9.981, 21.675], [5.188, 4.409, 23.504], [6.873, 3.134, 14.616], [5.171, 3.584, 16.444], [1.693, 7.215, 23.432], [5.224, 0.816, 19.94], [3.595, 1.932, 19.386], [6.762, 2.238, 16.299], [8.703, 7.22, 23.444], [6.942, 4.736, 21.69], [3.568, 6.128, 17.611], [8.691, 0.604, 21.967], [1.692, 5.843, 21.965], [5.015, 4.734, 18.105], [5.186, 1.966, 23.45], [10.419, 9.333, 18.076], [5.198, 7.216, 23.442], [8.693, 4.414, 23.501], [10.442, 4.73, 21.68], [3.28, 8.706, 17.442], [6.948, 8.513, 23.072], [10.439, 3.26, 23.072], [1.694, 9.657, 23.487], [1.381, 7.328, 15.3], [1.894, 0.838, 19.686], [10.201, 0.689, 15.269], [5.251, 8.542, 19.068], [9.258, 7.419, 15.556], [3.71, 0.694, 17.766], [4.777, -0.081, 13.978], [5.778, 7.541, 11.922], [3.517, 7.43, 15.558], [1.792, 8.575, 19.534], [7.243, 8.809, 17.339], [1.99, 2.096, 13.452], [2.48, 4.253, 13.668], [7.505, 8.578, 15.037], [10.545, 6.186, 15.592], [5.239, 8.71, 15.591], [10.407, 6.418, 17.679], [1.13, 0.336, 16.335], [8.185, 4.54, 13.792], [1.076, 0.115, 13.692], [6.149, 4.86, 12.693], [6.702, 0.739, 17.947], [4.777, 3.869, 14.189]]}, "run_times": ["melt and quench of 2 cells with the learned potential PET-MAD, 64 runs (167 atoms): 3,317 to 6,830 s each on 4 vCPUs (AMD EPYC).", "r²SCAN relaxation, 128 runs (167 atoms): 148 to 882 s each on 16 vCPUs (AMD EPYC, Intel Xeon).", "HSE06 single point, 4 runs (167 atoms): 535 to 853 s each on 16 vCPUs (AMD EPYC, Intel Xeon)."]}